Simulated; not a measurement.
{"formula": "La2Mo2O9", "space_group": "P1", "property": "relaxed structure and formation energy", "method": {"name": "r²SCAN", "program": "dft", "known_error": "On oxides and halides in our tests, it missed measured formation enthalpies by 0.07 eV per atom and volumes by 1% on average. Its competing phases and elements may have used any of our builds. Put on one zero, their energies agreed within 0.13 meV per atom in nine of ten, but about one magnetic run in fifty ended in another state."}, "notes": ["The hull is built from a list of measured and predicted phases of these elements, in the same method. Most of those were relaxed by a learned potential and then loosely by DFT, which in a few left the potential's cell as it was.", "In our tests the cohesive energies of 22 transition metals missed by 0.4 eV per atom on average, and a compound carries its elements' errors in proportion.", "A label such as La1 counts that element's sites, in the structure's order.", "The formation energy is relative to double hcp La, bcc Mo and O₂ molecules.", "In a wide-gap oxide of Ti, V, Nb, Ta, Mo or W, the gap in r²SCAN is typically 0 to 15% below the measured edge of absorption, by our tests."], "values": {"formation_energy_eV_per_atom": -2.873, "energy_above_hull_meV_per_atom": 22, "cohesive_energy_eV_per_atom": 6.31, "band_gap_eV": 3.41, "gap_is_direct": false, "least_direct_gap_eV": 3.43, "density_g_per_cm3": 5.44, "volume_Å3_per_atom": 14.4, "magnetic_order": "none", "dimensions_of_bonding": 3, "is_polar": true, "nearest_neighbours_Å": {"Mo–O": 1.75, "La–O": 2.37}, "neighbours": {"La1": "9 O (8 at 2.38 to 2.64 and 1 at 3.03 Å)", "La2, La3 and La4": "9 O at 2.37 to 3.01 Å [more O from 3.26 Å]", "Mo1 and Mo2": "5 O at 1.76 to 2.04 Å [MoO₅ trigonal bipyramid]", "Mo3 and Mo4": "4 O at 1.75 to 1.78 Å [MoO₄ tetrahedron, angles 99 to 119°]", "O1, O5 and O10": "1 Mo at 1.75 to 1.76 Å and 2 La (1 at 2.40 to 2.60 and 1 at 2.91 to 3.03 Å)", "O2, O4, O6, O7, O14, O15, O16 and O18": "1 Mo at 1.77 to 1.91 Å and 2 La at 2.38 to 2.73 Å", "O3 and O11": "1 Mo at 1.78 to 1.92 Å and 3 La at 2.58 to 2.96 Å", "O8, O9 and O17": "1 Mo at 1.75 to 1.78 Å and 1 La at 2.39 to 2.49 Å", "O12": "1 Mo at 1.84 Å and 2 La at 2.70 and 2.87 Å", "O13": "1 Mo at 2.04 Å and 3 La (1 at 2.37, 1 at 2.42 and 1 at 2.63 Å)"}, "shortest_distances_of_other_pairs_Å": {"La–Mo": 3.47}, "lowest_mixture_of_other_formulas": [{"formula": "La6Mo8O33", "space_group": "P2_1", "share_of_atoms": 0.723, "formation_energy_eV_per_atom": -2.785}, {"formula": "La2MoO6", "space_group": "I4_1/acd", "share_of_atoms": 0.277, "formation_energy_eV_per_atom": -3.18, "structure_is_from": "the Materials Project"}], "energy_above_that_mixture_meV_per_atom": 22}, "structure": {"cell": {"a": 7.177, "b": 7.218, "c": 7.234, "alpha": 92.16, "beta": 91.44, "gamma": 90.25}, "sites": [["La", "1a", 0, 0, 0], ["La", "1a", 0.1788, 0.3116, 0.5004], ["La", "1a", 0.5089, 0.7889, 0.7454], ["La", "1a", 0.7367, 0.5184, 0.1749], ["Mo", "1a", 0.1838, 0.4555, 0.9768], ["Mo", "1a", 0.54, 0.9807, 0.1941], ["Mo", "1a", 0.6447, 0.3268, 0.638], ["Mo", "1a", 0.986, 0.8391, 0.5221], ["O", "1a", 0.0073, 0.9789, 0.3311], ["O", "1a", 0.0354, 0.6508, 0.0186], ["O", "1a", 0.057, 0.3222, 0.1623], ["O", "1a", 0.1034, 0.249, 0.8216], ["O", "1a", 0.1936, 0.8891, 0.6456], ["O", "1a", 0.2786, 0.5353, 0.7508], ["O", "1a", 0.3507, 0.9228, 0.0248], ["O", "1a", 0.3937, 0.1151, 0.3419], ["O", "1a", 0.3989, 0.4774, 0.0993], ["O", "1a", 0.5012, 0.1459, 0.7082], ["O", "1a", 0.5233, 0.4684, 0.4791], ["O", "1a", 0.6243, 0.8214, 0.3707], ["O", "1a", 0.6901, 0.8085, 0.0246], ["O", "1a", 0.6962, 0.1609, 0.1262], ["O", "1a", 0.7061, 0.4787, 0.8285], ["O", "1a", 0.8261, 0.9038, 0.697], ["O", "1a", 0.8424, 0.2508, 0.5217], ["O", "1a", 0.974, 0.6017, 0.4476]], "relaxed_in": "r²SCAN", "before_relaxation": {"source": "a calculated one from the Alexandria database", "space_group": "P1", "cell": {"a": 7.255, "b": 7.303, "c": 7.332, "alpha": 92.32, "beta": 90.38, "gamma": 90.6}, "sites": [["La", "1a", 0, 0, 0], ["La", "1a", 0.187, 0.3148, 0.503], ["La", "1a", 0.5128, 0.7858, 0.7471], ["La", "1a", 0.7355, 0.5207, 0.1691], ["Mo", "1a", 0.1876, 0.4522, 0.9764], ["Mo", "1a", 0.5357, 0.9801, 0.1909], ["Mo", "1a", 0.6551, 0.3225, 0.6387], ["Mo", "1a", 0.9976, 0.831, 0.5181], ["O", "1a", 0.0039, 0.9682, 0.3232], ["O", "1a", 0.0358, 0.6477, 0.0151], ["O", "1a", 0.0616, 0.3179, 0.1611], ["O", "1a", 0.1134, 0.2428, 0.8209], ["O", "1a", 0.209, 0.8851, 0.6316], ["O", "1a", 0.2875, 0.5329, 0.7459], ["O", "1a", 0.3502, 0.9215, 0.018], ["O", "1a", 0.387, 0.1172, 0.3377], ["O", "1a", 0.4031, 0.4828, 0.097], ["O", "1a", 0.5118, 0.138, 0.7066], ["O", "1a", 0.5397, 0.458, 0.4715], ["O", "1a", 0.6087, 0.8159, 0.3648], ["O", "1a", 0.6933, 0.8094, 0.0226], ["O", "1a", 0.6993, 0.1616, 0.1281], ["O", "1a", 0.7068, 0.4795, 0.8294], ["O", "1a", 0.8337, 0.89, 0.6952], ["O", "1a", 0.8604, 0.2421, 0.5344], ["O", "1a", 0.9806, 0.5931, 0.4417]]}}, "notes_on_the_results": {"notes": ["DFT reaches this structure both by itself and after a learned potential has taken the relaxation's first steps. No distortion of lower symmetry was looked for, except any that an order of spins or orbitals brings, so the crystal may be unstable against one.", "Through its 9 O, La1 shares edges with 5 La and 3 Mo, and corners with 1 La and 3 Mo. Through its 9 O, La2 shares edges with 3 La and 2 Mo, and corners with 3 La and 5 Mo. Through their 9 O, La3 and La4 each share edges with 5 La and 2 Mo, and corners with 1 La and 5 Mo. Through their 5 O, Mo1 and Mo2 each share edges with 3 La, and corners with 4 La. Through its 4 O, Mo3 shares edges with 2 La, and corners with 4 La. Through its 4 O, Mo4 shares an edge with 1 La, and corners with 6 La.", "Another structure of this formula, one built by analogy in space group P-1, lies 22 meV per atom below the crystal. That structure has a formation energy of −2.894 eV per atom and 13.5 Å³ per atom, and is listed with 26 atoms in its primitive cell. On its own mesh of k-points, that structure's gap is 2.9 eV in r²SCAN.", "No moments survive from a start with parallel spins.", "The band gap is indirect, from the zone-boundary point k = (0, 0.5, 0) to the zone-boundary point k = (0.5, 0.5, −0.5). The least direct gap lies at the zone-boundary point k = (0, 0.5, 0). Here k is in the reciprocal axes of the conventional cell."]}, "run_times": {"relaxation_and_ground_state": ["The learned potential PET-MAD, first guess at the structure, which DFT may not use (26 atoms): 18 s on 4 vCPUs (AMD EPYC).", "r²SCAN single point, 3 runs (26 atoms): from 23 s (36 k-points, spin-polarised) to 36 s (108 k-points) on 16 vCPUs (AMD EPYC), summing to 90 s.", "r²SCAN relaxation, 2 runs (26 atoms): 16 s (16 k-points, 7 steps) and 32 s (36 k-points, 8 steps) on 16 vCPUs (AMD EPYC).", "r²SCAN single point with band energies, 2 runs (26 atoms, 36 k-points): 20 s (bands at 14 k-points) and 34 s (bands at 70 k-points) on 16 vCPUs (AMD EPYC).", "Together these used 52 vCPU-minutes."]}}